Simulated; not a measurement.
{"formula": "MgSe2", "space_group": "Pnnm", "property": "surface energy and band edges", "of": {"face": "(1 0 1)", "termination": "Se, with Mg at 0.59 Å beneath it as cut"}, "method": {"name": "r²SCAN on a slab, with HSE06 for the band edges that are marked so", "program": "dft", "known_error": "In our tests on ten faces, ionisation energies were on average 0.4 eV off in HSE06 and 0.8 in r²SCAN, and up to 1.1 and 1.7 too low (MgO), and seven faces' affinities 0.3 and 0.4 eV off on average, and up to 0.9 and 1.2; the surface energy is untested."}, "notes": ["The cut breaks 9.3 Mg–Se (2.73 Å) bonds per nm², for the two new faces together.", "The slab is bare and stoichiometric. A learned potential (PET-OMat) chose its cut and starting positions, from which r²SCAN relaxed it, with its middle held. A reconstruction may have been missed.", "The remaining notes are on the crystal's structure and ground state.", "The gap in r²SCAN is typically 20 to 30% too narrow, by our tests."], "caution": "The crystal's structure or ground state is in some doubt; see the notes after the results.", "structure": {"cell": {"a": 5.25, "b": 6.49, "c": 4.089}, "sites": [["Mg", "2a", 0, 0, 0], ["Se", "4g", 0.1816, 0.3906, 0]], "relaxed_in": "r²SCAN", "starting_structure": "a calculated one from the Alexandria database", "slab": {"atoms": 42, "thickness_A": 22.6, "surface_cell": {"a": 6.49, "b": 6.65, "gamma": 90.0}}}, "values": {"surface_energy_J_per_m2": 0.34, "ionisation_energy_eV": 5.57, "electron_affinity_eV": 4.08, "ionisation_energy_hse06_eV": 5.9, "electron_affinity_hse06_eV": 3.88, "gap_at_face_eV": 1.49, "tensile_surface_stress_averaged_over_directions_N_per_m": 1.0, "outer_atoms_move_out_from_slab_middle_A": {"Se": 0.09}}, "ground_state": {"method": "r²SCAN", "program": "dft", "energy_above_hull_meV_per_atom": 40, "magnetic_order": "none"}, "notes_on_the_results": {"notes": ["The remaining notes are on the crystal's structure and ground state.", "The crystal lies 40 meV per atom above another structure of this formula, one from the Materials Project in space group Pa-3."]}, "run_times": {"this_property": ["The learned potential PET-OMat, first guess at the structure, which DFT may not use (6 atoms): 7 s on 4 vCPUs (AMD EPYC).", "The learned potential PET-OMat, screening and relaxations of candidate slabs, 3 runs (at most 128 atoms): from 17 s (1 face) to 3.8 min (14 faces) on 16 vCPUs, summing to 4.6 min.", "r²SCAN relaxation in a fixed cell, 7 runs (cell with vacuum): from 15 s (18 atoms, 16 k-points, 4 steps) to 56 s (72 atoms, 6 k-points, 5 steps) on 16 vCPUs (Intel Xeon), summing to 3.5 min.", "r²SCAN relaxation in a fixed cell (12 atoms, 16 k-points, cell with vacuum, 5 steps): 25 s on 4 vCPUs (Intel Xeon).", "r²SCAN single point, 4 runs (cell with vacuum): from 17 s (42 atoms, 16 k-points) to 29 s (48 atoms, 8 k-points) on 16 vCPUs, summing to 98 s.", "r²SCAN single point, 12 runs: from 5 s (6 atoms, 80 k-points) to 77 s (36 atoms, 16 k-points, cell with vacuum) on 4 vCPUs (Intel Xeon), summing to 5.2 min.", "r²SCAN single point with band energies, 4 runs (cell with vacuum): from 16 s (18 atoms, 20 k-points, bands at 33 k-points) to 3.1 min (72 atoms, 8 k-points, bands at 17 k-points) on 16 vCPUs (Intel Xeon), summing to 5.0 min.", "r²SCAN single point with band energies, 2 runs (6 atoms, bands at 1 k-point): 6 s (60 k-points) and 8 s (128 k-points) on 4 vCPUs (Intel Xeon).", "HSE06 single point with band energies (6 atoms, 128 k-points, bands at 8 k-points): 21 s on 16 vCPUs (AMD EPYC).", "HSE06 single point, 4 runs (cell with vacuum): from 13 s (12 atoms, 9 k-points) to 2.4 min (48 atoms, 4 k-points) on 16 vCPUs (Intel Xeon), summing to 4.8 min.", "Together these used 5.7 vCPU-hours.", "These runs were for 4 cuts of its faces together."]}}